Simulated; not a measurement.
{"subject": "Diffusion of one Hf adatom at a close-packed step of Mo(110)", "series": ["Adatoms at a close-packed step of Mo(110), in which the adatom changes", "Hf adatoms at a close-packed step of metals' bcc (110) faces, in which the substrate's metal changes"], "substrate": "The cell has Mo₈₀ and one adatom, in 10.89 × 11.76 Å at 90°, and is 24.7 Å high. It was cut from the bcc crystal (a = 3.143 Å in r²SCAN+rVV10), with close-packed rows along x, and its lowest 40 atoms are held. The slab is the vicinal (5 4 1) face, whose straight steps have no kinks and lie only four or five rows apart. The clean slab was relaxed in each semilocal method, also from one random shake, which found nothing lower by over 0.02 eV. No other reconstruction was tried, whatever the real face does.", "method": {"r²SCAN+rVV10": "Plane-wave PAW in the DFT code, with a cutoff of 450 eV (the middle of a smooth one), 3 × 3 k-points centred on Γ, Gaussian smearing of 0.15 eV extrapolated to zero, and a dipole correction. Spin is collinear, with a free moment. Each site and saddle is converged to 0.03 eV/Å on DFT's own forces, and each saddle's DFT curvature along its path is negative or nearly zero, unless a doubt says otherwise. Forces had an SCF tolerance of 1e-6 eV an atom, which is looser than the default. Each energy had the default, and the program's search for lower electronic states. In a magnetic slab that search keeps the order of the slab's moments.", "PBEsol": "Converged in the same way at its own lattice constant (-0.4%), with a cutoff of 420 eV. Its points began at r²SCAN+rVV10's, and it had no search of its own for other sites or paths.", "RPBE": "Converged in the same way at its own lattice constant (+1.0%), with a cutoff of 420 eV. Its points began at r²SCAN+rVV10's, and it had no search of its own for other sites or paths.", "search": "The learned potential PET-MAD-S v1.6.0 and then PET-OMAD-S v1.0.0, corrected to this case's 34 r²SCAN+rVV10 points, proposed the structures. From 24 unlike places it found 4 sites and traced 3 paths between sites, and 2 exchanges with one surface atom, of which DFT followed the lowest if it came within about 0.6 eV of the hops. Every energy here is DFT's, but which sites a saddle joins, and the stability of each point in other directions, rest on that corrected potential.", "left_out": "The energies have no zero-point or thermal part, and no spin–orbit coupling. The cell is neutral, and the surface has no defects but those named."}, "known_errors": ["Against 5 measured barriers along steps, r²SCAN+rVV10's median error is 35% (0.27 eV), and against 10 measured Ehrlich–Schwoebel barriers it is 0.15 eV (120% of their mean size), with 0.68 eV the worst. PBEsol's are 39% and 136%, and RPBE's 30% and 98%. Always guessing the median measured value would err by 18% and 0.05 eV (44%), so both miss our marks. It was noticed afterwards that one measured descent probably counts from a trap at the step's brink. Counted so, r²SCAN+rVV10's median error falls to 0.10 eV (85%), which still misses. Real steps have kinks, at which descent can be easier. On flat faces, mostly of metals, r²SCAN+rVV10's barriers have a median error of 26% against 87 measurements, which misses our mark of 20%.", "Against 26 measured adsorption energies of metal atoms, nearly all on metals, r²SCAN+rVV10's median error is 26% (0.53 eV; always guessing the measured median gives 15%), and it binds too strongly in 21. That misses our mark of 10%.", "A harder search from other starts, begun on another potential, was made for 7 random cases of this sort (1 slower one had not ended, and may do worse). It changed none of 27 barriers by over 0.03 eV, and 1 more had a value in only one of the searches. Rearranged structures are only met by chance, and it met one over 0.1 eV below the usual search's lowest in none of those cases.", "In 4 random cases at steps, one more layer with a finer k-mesh and more vacuum changed barriers by a mean of 0.02 eV (4% of their mean size) and at most 0.05 eV, and adsorption energies by a mean of 0.01 eV (1% or less of their mean size) and at most 0.01 eV. It changed one case's Ehrlich–Schwoebel barriers by more, from +0.09 to -0.06 eV by a hop, and from -0.07 to -0.16 by exchange. Wider terraces weren't tried. "], "meanings": "An adsorption energy is from the clean slab and the free atom, and is negative where the atom binds. The terrace's hop runs along the step, between the first and second rows behind the edge's own. A barrier for descending counts from the lowest site at the brink, or from the terrace's if the brink has none. An Ehrlich–Schwoebel barrier is the descent's saddle less that of the terrace's hop. In an exchange the adatom takes the place of an atom of the edge, and pushes it out to the step's foot. Exchange on the terrace and along the foot isn't covered, though on some (100) faces it is the terrace's easier move.", "doubts": ["Some of these results are doubtful; see the notes after them."], "energies_eV": {"barrier for hopping on the terrace": {"r²SCAN+rVV10": 0.357, "PBEsol": 0.353, "RPBE": 0.322}, "barrier for hopping along the step's foot": {"r²SCAN+rVV10": 0.513, "PBEsol": 0.517, "RPBE": 0.496}, "barrier for descending by a hop": {"r²SCAN+rVV10": 1.544, "PBEsol": 1.468, "RPBE": 1.369}, "Ehrlich–Schwoebel barrier, by a hop": {"r²SCAN+rVV10": 1.567, "PBEsol": 1.445, "RPBE": 1.373}, "barrier for descending by exchange": {"r²SCAN+rVV10": 0.968, "PBEsol": 0.918, "RPBE": 0.909}, "Ehrlich–Schwoebel barrier, by exchange": {"r²SCAN+rVV10": 0.991, "PBEsol": 0.895, "RPBE": 0.913}, "energy at the step's foot, from the terrace": {"r²SCAN+rVV10": -1.068, "PBEsol": -1.072, "RPBE": -0.93}, "adsorption energy at the step's foot": {"r²SCAN+rVV10": -7.275, "PBEsol": -7.7, "RPBE": -6.403}}, "agreement_between_methods": ["The barrier for hopping along the step's foot spans 0.021 eV among these 3 methods, or 4% of their mean size.", "The adsorption energy at the step's foot spans 1.297 eV among these 3 methods, or 18% of their mean size.", "Of descent by a hop and descent by exchange, descent by exchange is lower in r²SCAN+rVV10, PBEsol and RPBE.", "They agree on the sign of each energy that more than one of them gives."], "rates_per_second": {"about": "At 25, 100, 250 and 400 °C, for crossing one copy of that saddle from the site that its barrier counts from, by transition-state theory with no tunnelling or recrossing. Every method takes r²SCAN+rVV10's prefactors, which treat the adatom alone, on a held slab, as a quantum harmonic oscillator. The prefactors haven't been checked against measurements, and an error of 0.1 eV in a barrier changes a rate 49-fold at 25 °C and 5.6-fold at 400 °C.", "hopping on the terrace": {"prefactor": "1.2e12, 1.2e12, 1.2e12, 1.2e12 (from vibrations of 1.3, 2.1 and 4.5 THz at the site, and 2.1 and 4.7 THz across the saddle)", "r²SCAN+rVV10": "1.1e6, 1.9e7, 4.5e8, 2.6e9", "PBEsol": "1.3e6, 2.1e7, 4.9e8, 2.8e9", "RPBE": "4.5e6, 5.5e7, 9.8e8, 4.8e9", "fastest_over_slowest": "3.9, 3, 2.2, 1.8"}, "hopping along the step's foot": {"prefactor": "1.8e12, 1.8e12, 1.8e12, 1.8e12 (from vibrations of 1.7, 2.7 and 4.1 THz at the site, and 2.7 and 4.0 THz across the saddle)", "r²SCAN+rVV10": "3.8e3, 2.1e5, 2.0e7, 2.6e8", "PBEsol": "3.2e3, 1.8e5, 1.9e7, 2.4e8", "RPBE": "7.3e3, 3.5e5, 3.0e7, 3.4e8", "fastest_over_slowest": "2.3, 1.9, 1.6, 1.4"}, "descending by a hop": {"prefactor": "1.8e12, 1.8e12, 1.8e12, 1.8e12 (from vibrations of 1.3, 2.0 and 4.3 THz at the site, and 1.6 and 3.9 THz across the saddle)", "r²SCAN+rVV10": "1.5e-14, 2.6e-9, 2.4e-3, 5.0e0", "PBEsol": "2.8e-13, 2.7e-8, 1.3e-2, 1.9e1", "RPBE": "1.3e-11, 5.9e-7, 1.2e-1, 1.0e2", "fastest_over_slowest": "9.1e2, 2.3e2, 49, 20"}, "descending by exchange": {"prefactor": "1.2e12, 1.2e12, 1.2e12, 1.2e12 (assumed to be that for hopping on the terrace, so these rates may be tenfold off or more)", "r²SCAN+rVV10": "5.4e-5, 1.0e-1, 5.9e2, 7.0e4", "PBEsol": "3.8e-4, 4.9e-1, 1.8e3, 1.7e5", "RPBE": "5.3e-4, 6.5e-1, 2.2e3, 1.9e5", "fastest_over_slowest": "9.9, 6.3, 3.7, 2.8"}}, "sites_and_saddles_in_r²SCAN+rVV10": {"terrace site": {"nearest_neighbours_A": "1 Mo at 2.59, 1 Mo at 2.62, 1 Mo at 2.92, 1 Mo at 2.98", "distance_beyond_the_edge's_row_A": -3.81, "height_over_the_edge's_row_A": 2.14, "most_displaced_atom_of_the_slab": "Mo, by 0.09 Å", "adatom's_Bader_charge_e": 0.67, "adatom's_Hirshfeld_moment_muB": -0.45, "cell's_moment_muB": 0.05, "change_in_the_work_function_eV": -0.59, "atoms_around_the_adatom_A": "Hf 0.00 0.00 0.00; Mo 0.94 0.84 -2.26; Mo -0.89 -1.70 -1.78; Mo -1.78 0.82 -2.16; Mo 1.83 -1.63 -1.70; Mo 0.00 -0.87 -4.13"}, "saddle on the terrace": {"energy_over_the_terrace_site_eV": 0.357, "nearest_neighbours_A": "2 Mo at 2.54", "distance_beyond_the_edge's_row_A": -3.76, "height_over_the_edge's_row_A": 2.14, "most_displaced_atom_of_the_slab": "Mo, by 0.13 Å", "adatom's_Bader_charge_e": 0.7, "adatom's_Hirshfeld_moment_muB": 0.0, "cell's_moment_muB": 1.01, "change_in_the_work_function_eV": -0.55, "adatom's_rough_share_of_the_motion_along_the_path": 0.95, "atoms_around_the_adatom_A": "Hf 0.00 0.00 0.00; Mo -0.46 0.95 -2.31; Mo 0.40 -1.74 -1.81; Mo 2.21 0.83 -2.19; Mo -2.25 -1.56 -1.72; Mo 3.14 -1.62 -1.73; Mo -3.18 0.88 -2.19"}, "site at the brink": {"energy_over_the_terrace_site_eV": 0.38, "nearest_neighbours_A": "1 Mo at 2.58, 1 Mo at 2.61, 1 Mo at 2.81", "distance_beyond_the_edge's_row_A": -1.38, "height_over_the_edge's_row_A": 2.1, "most_displaced_atom_of_the_slab": "Mo, by 0.07 Å", "adatom's_Bader_charge_e": 0.65, "adatom's_Hirshfeld_moment_muB": 0.4, "cell's_moment_muB": 1.94, "change_in_the_work_function_eV": -0.56, "atoms_around_the_adatom_A": "Hf 0.00 0.00 0.00; Mo 1.08 0.73 -2.22; Mo -0.72 -1.79 -1.76; Mo -1.67 0.74 -2.13; Mo 1.95 -1.74 -1.73; Mo 0.11 -0.99 -4.06; Mo 0.11 3.24 -2.65"}, "saddle of the descent by a hop": {"energy_over_the_terrace_site_eV": 1.925, "nearest_neighbours_A": "1 Mo at 2.51, 1 Mo at 2.54", "distance_beyond_the_edge's_row_A": 0.82, "height_over_the_edge's_row_A": 1.83, "most_displaced_atom_of_the_slab": "Mo, by 0.13 Å", "adatom's_Bader_charge_e": 0.55, "adatom's_Hirshfeld_moment_muB": -0.01, "cell's_moment_muB": 1.13, "change_in_the_work_function_eV": -0.47, "adatom's_rough_share_of_the_motion_along_the_path": 0.95, "atoms_around_the_adatom_A": "Hf 0.00 0.00 0.00; Mo 1.40 0.51 -2.02; Mo -1.53 0.48 -1.96; Mo 0.37 2.95 -2.30; Mo 0.37 -1.35 -3.63; Mo -0.52 1.24 -4.19; Mo -2.34 2.97 -2.31"}, "saddle of the descent by exchange": {"energy_over_the_terrace_site_eV": 1.348, "nearest_neighbours_A": "1 Mo at 2.44, 1 Mo at 2.68, 1 Mo at 2.80", "distance_beyond_the_edge's_row_A": -0.78, "height_over_the_edge's_row_A": 1.58, "most_displaced_atom_of_the_slab": "Mo, by 1.02 Å, with its neighbours 1 Mo at 2.35, 1 Hf at 2.44 Å", "adatom's_Bader_charge_e": 0.69, "adatom's_Hirshfeld_moment_muB": 0.0, "cell's_moment_muB": 1.05, "change_in_the_work_function_eV": -0.43, "adatom's_rough_share_of_the_motion_along_the_path": 0.33, "atoms_around_the_adatom_A": "Hf 0.00 0.00 0.00; Mo -0.38 -2.07 -1.25; Mo -1.21 1.56 -1.81; Mo 1.58 1.48 -1.78; Mo 2.41 -1.02 -1.39; Mo -2.94 -1.05 -1.39; Mo 0.55 -0.33 -3.54; Mo -2.11 -0.32 -3.58"}, "site at the step's foot": {"energy_over_the_terrace_site_eV": -1.068, "nearest_neighbours_A": "1 Mo at 2.67, 1 Mo at 2.72, 1 Mo at 2.76, 1 Mo at 2.99, 1 Mo at 3.12, 1 Mo at 3.17", "distance_beyond_the_edge's_row_A": 2.65, "height_over_the_edge's_row_A": 0.09, "most_displaced_atom_of_the_slab": "Mo, by 0.08 Å", "adatom's_Bader_charge_e": 0.82, "adatom's_Hirshfeld_moment_muB": 0.01, "cell's_moment_muB": 1.14, "change_in_the_work_function_eV": -0.31, "atoms_around_the_adatom_A": "Hf 0.00 0.00 0.00; Mo 0.95 0.82 -2.36; Mo -0.91 -1.71 -1.91; Mo -0.89 2.56 -0.54; Mo -1.81 0.78 -2.25; Mo 1.82 -1.70 -1.88; Mo 1.80 2.55 -0.57"}, "saddle along the step's foot": {"energy_over_the_terrace_site_eV": -0.555, "nearest_neighbours_A": "1 Mo at 2.60, 1 Mo at 2.67, 1 Mo at 2.72", "distance_beyond_the_edge's_row_A": 2.61, "height_over_the_edge's_row_A": 0.07, "most_displaced_atom_of_the_slab": "Mo, by 0.17 Å", "adatom's_Bader_charge_e": 0.83, "adatom's_Hirshfeld_moment_muB": 0.01, "cell's_moment_muB": 1.13, "change_in_the_work_function_eV": -0.26, "adatom's_rough_share_of_the_motion_along_the_path": 0.96, "atoms_around_the_adatom_A": "Hf 0.00 0.00 0.00; Mo -0.42 0.82 -2.43; Mo 0.48 -1.81 -1.90; Mo 0.46 2.64 -0.48; Mo 2.26 0.77 -2.22; Mo -2.21 -1.71 -1.84; Mo -2.19 2.53 -0.53; Mo -3.14 0.75 -2.23; Mo 3.19 -1.72 -1.86; Mo 3.16 2.54 -0.53"}}, "clean_surface": {"work_function_eV": {"r²SCAN+rVV10": 4.47, "PBEsol": 4.47, "RPBE": 4.2}, "largest_Hirshfeld_moment_of_an_atom_muB": {"r²SCAN+rVV10": 0.27, "PBEsol": 0.0, "RPBE": 0.0}}, "free_atom": {"moment_muB": {"r²SCAN+rVV10": 2.0, "PBEsol": 2.0, "RPBE": 2.0}}, "notes_on_the_results": {"doubts": ["For the terrace site, the program warned in r²SCAN+rVV10 of cancelled moments.", "For the terrace site, the program warned in r²SCAN+rVV10 that it couldn't confirm the electronic state as the lowest.", "The clean slab is magnetic in r²SCAN+rVV10 (up to 0.27 μB on an atom), but not in PBEsol and RPBE. That magnetism may be an error of the functional, which its values then carry."]}, "run_times": ["r²SCAN+rVV10 relaxation of a bulk metal in the DFT code (1 atoms): 9 s on 8 vCPUs (AMD EPYC).", "r²SCAN+rVV10 relaxation of a clean slab (80 atoms): 1,062 s on 16 vCPUs (AMD EPYC).", "search for sites and paths on the learned potential PET-MAD-S v1.6.0 (81 atoms): 351 s on 8 vCPUs (AMD EPYC).", "r²SCAN+rVV10 single points that steer the search in the DFT code, 6 runs (81 atoms): 824 to 3,077 s each on 16 vCPUs (AMD EPYC, Intel Xeon, Intel Xeon 6975P-C, Intel Xeon Platinum 8375C).", "search for sites and paths on the learned potential PET-OMAD-S v1.0.0, corrected to the DFT points so far, 3 runs (81 atoms): 206 to 268 s each on 8 vCPUs (AMD EPYC, Intel Xeon).", "r²SCAN+rVV10 points that settle a minimum, and its search for lower states, in the DFT code, 3 runs (81 atoms): 1,352 to 1,964 s each on 16 vCPUs (AMD EPYC).", "r²SCAN+rVV10 points that settle a saddle, and its search for lower states, in the DFT code, 4 runs (81 atoms): 1,763 to 2,955 s each on 16 vCPUs (AMD EPYC, Intel Xeon).", "r²SCAN+rVV10 single point of a clean slab, with the search for lower states, in the DFT code (80 atoms): 1,233 s on 16 vCPUs (AMD EPYC).", "r²SCAN+rVV10 states of a free atom in the DFT code (1 atoms): 61 s on 8 vCPUs (AMD EPYC).", "r²SCAN+rVV10 single points for the adatom's vibrations in the DFT code, 6 runs (81 atoms): 650 to 2,155 s each on 16 vCPUs (AMD EPYC, Intel Xeon).", "PBEsol relaxation of a bulk metal in the DFT code (1 atoms): 7 s on 8 vCPUs (AMD EPYC).", "PBEsol relaxation of a clean slab, 2 runs (80 atoms): 63 to 334 s each on 16 vCPUs (AMD EPYC).", "PBEsol single point of a clean slab, with the search for lower states, in the DFT code (80 atoms): 290 s on 16 vCPUs (AMD EPYC).", "PBEsol states of a free atom in the DFT code (1 atoms): 22 s on 8 vCPUs (AMD EPYC).", "PBEsol points that settle a minimum, and its search for lower states, in the DFT code, 3 runs (81 atoms): 475 to 1,221 s each on 16 vCPUs (AMD EPYC, Intel Xeon).", "PBEsol points that settle a saddle, and its search for lower states, in the DFT code, 4 runs (81 atoms): 525 to 1,257 s each on 16 vCPUs (AMD EPYC, Intel Xeon).", "RPBE relaxation of a bulk metal in the DFT code (1 atoms): 7 s on 8 vCPUs (AMD EPYC).", "RPBE relaxation of a clean slab, 2 runs (80 atoms): 54 to 359 s each on 16 vCPUs (AMD EPYC).", "RPBE single point of a clean slab, with the search for lower states, in the DFT code (80 atoms): 329 s on 16 vCPUs (AMD EPYC).", "RPBE states of a free atom in the DFT code (1 atoms): 27 s on 8 vCPUs (AMD EPYC).", "RPBE points that settle a minimum, and its search for lower states, in the DFT code, 3 runs (81 atoms): 495 to 906 s each on 16 vCPUs (AMD EPYC, Intel Xeon).", "RPBE points that settle a saddle, and its search for lower states, in the DFT code, 4 runs (81 atoms): 954 to 2,299 s each on 16 vCPUs (Intel Xeon)."]}